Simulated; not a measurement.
{"formula": "NiTe4O12", "space_group": "P1", "property": "magnetic ground state among collinear orders", "method": {"name": "r²SCAN+U (U = 2.4 eV on Ni)", "program": "dft", "known_error": "On oxides and halides with a U in our tests, it told rightly whether a magnet has a net moment or is an antiferromagnet in 158 of 184, missed measured ordered moments by 0.3 μB on average, and gave an order to 10 of 11 that really have none. Its competing phases and elements may have used one too. Put on one zero, their energies agreed within 0.13 meV per atom in nine of ten, but about one magnetic run in fifty ended in another state."}, "notes": ["The moments are spins alone, and a site's is that within a sphere whose radius is about 0.4 of its atom's shortest bond.", "A label such as O1 counts that element's sites, in the structure's order.", "The values with spin–orbit coupling rest on a further run, with no atom moved and the spins started along c. All the others leave it out.", "In our tests on oxides of divalent Mn or Ni, the gap in r²SCAN with a U was mostly too narrow, by up to 1.8 eV."], "caution": "Some of these results are doubtful; see the notes after them.", "values": {"magnetic_order": "ferromagnetic", "kind_of_order_is_decided_in_this_method": false, "net_moment_μB_per_formula_unit": 2.0, "magnetisation_T": 0.11, "site_moments_μB": {"Ni": 1.67, "O1": 0.05, "O2": 0.05, "O8": 0.05, "O10": 0.03}, "with_spin_orbit": {"sizes_of_spin_moments_μB": {"Ni": 1.67}, "net_spin_moment_μB_per_formula_unit": 2.0}, "without_it_on_the_same_k_points": {"sizes_of_spin_moments_μB": {"Ni": 1.67}, "net_spin_moment_μB_per_formula_unit": 2.0}, "list_of_orders": [{"order": "spins opposed in none of the Ni–Ni pairs at 5.04 Å, none at 5.52 Å and all at 7.53 Å", "energy_meV_per_magnetic_atom": 0.0}, {"order": "parallel spins", "energy_meV_per_magnetic_atom": 0}, {"order": "spins opposed in all of the Ni–Ni pairs at 5.04 Å, all at 5.52 Å and none at 7.53 Å", "energy_meV_per_magnetic_atom": 0.0}, {"order": "spins opposed in none of the Ni–Ni pairs at 5.04 Å, all at 5.52 Å and all at 7.53 Å", "energy_meV_per_magnetic_atom": 0.1}]}, "structure": {"cell": {"a": 5.043, "b": 5.523, "c": 7.533, "alpha": 84.01, "beta": 89.8, "gamma": 89.4}, "sites": [["Ni", "1a", -0.0008, 0.0019, 0.0007], ["Te", "1a", 0.0099, 0.3954, 0.6948], ["Te", "1a", 0.0235, 0.4051, 0.2242], ["Te", "1a", 0.4992, 0.8822, 0.6976], ["Te", "1a", 0.5105, 0.8741, 0.2154], ["O", "1a", 0.1258, 0.3436, 0.9294], ["O", "1a", 0.1802, 0.0167, 0.2432], ["O", "1a", 0.2054, 0.6895, 0.6274], ["O", "1a", 0.3004, 0.1798, 0.6201], ["O", "1a", 0.3651, 0.5568, 0.2704], ["O", "1a", 0.3626, 0.8589, 0.942], ["O", "1a", 0.6372, 0.8965, 0.4552], ["O", "1a", 0.686, 0.1556, 0.1241], ["O", "1a", 0.7066, 0.5879, 0.767], ["O", "1a", 0.806, 0.0743, 0.7616], ["O", "1a", 0.8228, 0.7072, 0.1313], ["O", "1a", 0.8693, 0.41, 0.4631]], "relaxed_in": "r²SCAN+U (U = 2.4 eV on Ni)", "starting_structure": "a calculated one from the Alexandria database"}, "ground_state": {"method": "r²SCAN+U", "program": "dft", "energy_above_hull_meV_per_atom": 108}, "notes_on_the_results": {"notes": ["By their coarse meshes of k-points, the list's energies can be several meV off.", "The lowest orders that were compared lie within 1 meV per magnetic atom of each other, so in this method the crystal would order only below about 10 K, if at all, unless other pairs of spins couple more strongly.", "The magnetic order is undecided, since the lowest states are too close to rank with confidence. One of them has opposed spins and no net moment, and the values are for another.", "This is the lowest state found from nine collinear starts. The list's distances and energies, per Ni, are from rougher runs with fewer k-points, on the structure relaxed from parallel spins. With the full k-points, and relaxed only where that promised a gain, the best other state lies within 0.1 meV per Ni of it. The list leaves out further states, from +0.1 up."]}}